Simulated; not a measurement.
{"formula": "C12H16N4NiO4S", "space_group": "C2/c", "property": "magnetic ordering temperature, exchange couplings and magnons", "method": {"name": "r²SCAN+rVV10 fit to collinear orders' energies, with a classical Monte Carlo", "program": "The DFT code and UppASD 6.0.2", "known_error": "On insulators in our tests, it came within a quarter of the measured ordering temperature for 8 of 17, and was mostly too high."}, "notes": ["These values belong to the calculated collinear order, which may well not be the real one, and another order would have others.", "The couplings are from the energies of collinear orders, with the relaxed crystal held. 12 runs were made, in cells of up to 152 atoms. The k-meshes have 8 to 15 points.", "The model leaves out anisotropy, which can hold a collinear order against a small gain.", "The Curie–Weiss temperature is much rougher than an ordering temperature, and can have the wrong sign where couplings compete.", "A coupling's neighbours are the number of such pairs that an atom of its first site has, on average.", "With the same couplings, quantum spins S would have mean-field and Curie–Weiss temperatures (S + 1)/S times as large as these classical ones.", "For Cr, Mn, Fe and Ni, r²SCAN's couplings are about 1.2 to 2.2 times too strong (judging by Alaei et al., arXiv:2504.15764). Classical spins order too low, which partly hides that in the temperature.", "The remaining notes are on the crystal's structure and ground state.", "Without a U, the gap in r²SCAN+rVV10 of a compound with moments on an open d shell can be several times too narrow.", "r²SCAN+rVV10 can choose the wrong magnetic order, or give one to a crystal that really has none."], "caution": "Some of these results are doubtful; see the notes after them.", "structure": {"cell": {"a": 24.624, "b": 6.065, "c": 10.43, "beta": 114.48}, "sites": [["N", "8f", 0.0642, 0.2459, 0.0106], ["N", "8f", 0.0745, 0.0987, 0.6772], ["H", "8f", 0.0584, 0.3401, 0.925], ["H", "8f", 0.0613, 0.347, 0.0866], ["H", "8f", 0.0719, 0.2596, 0.7026], ["H", "8f", 0.0752, 0.0047, 0.7592], ["H", "8f", 0.1587, 0.3144, 0.9464], ["H", "8f", 0.1752, 0.3441, 0.7412], ["H", "8f", 0.2449, 0.0591, 0.0066], ["H", "8f", 0.2537, 0.2685, 0.6572], ["Ni", "4a", 0, 0, 0], ["C", "8f", 0.1193, 0.1279, 0.0592], ["C", "8f", 0.1244, 0.056, 0.6444], ["C", "8f", 0.1634, 0.1711, 0.0125], ["C", "8f", 0.1725, 0.1978, 0.6791], ["C", "8f", 0.2115, 0.0277, 0.0467], ["C", "8f", 0.2163, 0.1565, 0.63], ["O", "8f", 0.0309, 0.1867, 0.3762], ["O", "8f", 0.0457, 0.4661, 0.2317], ["S", "4e", 0, 0.3275, 0.25]], "relaxed_in": "r²SCAN+rVV10", "starting_structure": "a measured one from the Crystallography Open Database"}, "values": {"curie_temperature_K": null, "mean_field_temperature_K": null, "curie_weiss_temperature_K": 0.09, "model_keeps_the_order": false, "magnon_bandwidth_meV": null, "mean_spins_with_what_they_induce_μB": {"Ni": 2.0}, "chief_couplings": [{"pair": "Ni–Ni", "distance_Å": 5.22, "neighbours": 2, "J_meV": 0.0}, {"pair": "Ni–Ni", "distance_Å": 6.07, "neighbours": 2, "J_meV": 0.01}, {"pair": "Ni–Ni", "distance_Å": 8.0, "neighbours": 4, "J_meV": 0.01}, {"pair": "Ni–Ni", "distance_Å": 11.61, "neighbours": 4, "J_meV": -0.01}]}, "ground_state": {"method": "r²SCAN+rVV10", "program": "dft", "energy_above_hull_meV_per_atom": 155, "magnetic_order": "ferromagnetic", "kind_of_order_is_decided_in_this_method": false}, "notes_on_the_results": {"notes": ["They are fitted to E = −Σ J e·e over pairs of unit vectors, so a positive J favours parallel spins. There are 4 couplings, out to 11.6 Å, which take in those of longer bonds. The fit misses the energies by 0.00 meV per spin, where those energies span 0.07 meV per spin.", "All of one atom's couplings add up to: Ni +0.02 meV.", "Cooled in UppASD, the model ends in another collinear order, 0.03 meV per spin below this order. That gain is 70.1% of the cooled state's energy. In that state the Ni–Ni pairs at 11.61 Å that are parallel in this order have a mean cosine of −1.00.", "In a classical Monte Carlo (UppASD) the cooled state orders at 0.24 K, against 0.30 K in mean field. Since that state isn't the collinear order that was calculated, neither of its temperatures is given as a value. The order's stiffness depends on distant couplings, which stand in for all longer ones, so the Monte Carlo's figure is rough.", "The remaining notes are on the crystal's structure and ground state.", "The magnetic order is undecided, since the lowest states are too close to rank with confidence.", "The gap depends on the order: in r²SCAN+rVV10 and on the same k-points, another state, with opposed spins and no net moment, has a gap that is 0.12 eV wider."]}, "run_times": {"this_property": ["r²SCAN+rVV10 single point, 12 runs (spin-polarised): from 15 s (76 atoms, 15 k-points) to 50 s (152 atoms, 12 k-points) on 16 vCPUs (AMD EPYC), summing to 7.4 min.", "UppASD, classical Heisenberg Monte Carlo temperature scan with the model's ground state (2 spins and 12 couplings per cell, supercells of some thousands of spins): 34 s on 16 vCPUs (AMD EPYC).", "Together these used 2.1 vCPU-hours."]}}